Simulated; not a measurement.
{"formula": "Ca2Ag3Sn4", "space_group": "Fmmm", "property": "optical response and colour of a metal", "method": {"name": "r²SCAN", "program": "dft", "known_error": "In our tests on 21 metals, its reflectance near 633 nm missed the measured one by 4 percentage points in the median, but by 19 to 28 in copper, TiN and AuAl₂, and in an earlier test by 38 in VN."}, "notes": ["The spectrum is that of independent particles, without local fields or spin–orbit coupling. The free electrons' damping isn't calculated, but taken as 0.1 eV. The transitions between bands are smeared by 0.1 eV, and their lifetimes, which would smooth peaks and dips, are left out.", "A reflectance is a flat surface's at normal incidence, and the colour is that of its mirror reflection in daylight. They and ε are means over polarisations. The film is free-standing and has that mean ε, and the sunlight is AM1.5G. The sphere is far smaller than the wavelength, and a value for a range is a mean over photon energy.", "r²SCAN puts the filled d bands of Ag too high, so any transitions from them begin too low, in a true metal by some tenths of an eV.", "The lowest plasmon is taken as the first energy at which ε₁ rises through zero with an ε₂ under 2, or under 5 if that zero is sharp. The strongest peak of energy loss can lie far higher. Over 8 eV ε₁ often grazes zero, so the plasmon can be many eV wide, and another zero could have counted. Its energy hasn't been tested against measurement.", "The remaining notes are on the crystal's structure and ground state.", "r²SCAN puts grey tin, the reference for Sn, about 0.1 eV per atom too far below white tin, the metal (against the real difference in Mehl et al., arXiv:2010.07168). So a metal's formation energy can be about 0.1 eV too high for each Sn atom, as our fit to measured intermetallics also finds, with a wide scatter. That changes its energy above the hull only where elemental Sn is a competing phase."], "structure": {"cell": {"a": 5.841, "b": 10.625, "c": 14.074}, "sites": [["Ca", "8i", 0, 0, 0.3617], ["Ag", "4a", 0, 0, 0], ["Ag", "8e", 0.25, 0.25, 0], ["Sn", "16m", 0, 0.1633, 0.1627]], "relaxed_in": "r²SCAN", "starting_structure": "a calculated one from the Alexandria database"}, "values": {"unscreened_plasma_energy_of_free_electrons_eV": 4.51, "least_unscreened_plasma_energy_over_polarisations_eV": 4.09, "polarisation_of_plasmon_and_onset": "along b", "lowest_plasmon_eV": 11.53, "interband_onset_eV": null, "reflectance_percent": {"450 nm": 64, "550 nm": 71, "633 nm": 73, "650 nm": 73}, "permittivity_at_633_nm": {"ε1": -17, "ε2": 21}, "interband_ε2": {"0.5 eV": 119, "0.75 eV": 67, "1 eV": 48, "1.25 eV": 38, "1.5 eV": 33, "2 eV": 19, "3 eV": 9.0, "5 eV": 5.2}, "plasmonic_quality_−ε1/ε2_at_633_nm": 0.84, "colour_CIELAB": {"L*": 87, "a*": 0, "b*": 5, "C*": 5}, "sunlight_absorbed_by_an_opaque_piece_percent": 28, "daylight_through_a_10_nm_film_percent": 24, "width_of_hyperbolic_range_eV": 0.0, "absorption_of_a_small_sphere_in_water_um2_per_um3": {"400 to 700 nm": 17, "700 to 1350 nm": 3.5}, "mean_interband_ε2_from_800_to_2500_nm": 54}, "ground_state": {"method": "r²SCAN", "program": "dft", "energy_above_hull_meV_per_atom": 130, "magnetic_order": "none"}, "notes_on_the_results": {"notes": ["The free electrons' plasma energy is 4.51 eV (4.1 along a, 5.0 along b and 4.4 along c). The plasmon is given for light polarised along b, where the crystal conducts best. With the transitions between bands, the lowest plasmon lies at 11.53 eV, where that polarisation's ε₁ rises through zero and ε₂, with the free electrons' part, is 0.66.", "For light polarised along b, the ε₂ of the transitions between bands is already over 1 at 0.3 eV, the lowest energy that is looked at, so no onset is given. A clear window, in which it stays under 1 just above the plasmon, is looked for only where the plasmon lies under 5 eV.", "At 633 nm, depending on the polarisation, it reflects 69% along a, 71% along b and 77% along c, a contrast of 7 points by the unrounded values.", "The absorption of a small sphere of it in water has no strong, clear peak between 0.5 and 5 eV, but rises to 103 μm² per μm³ by 5 eV. The sphere's plasmon needs ε₁ near −3.5 and a small ε₂."]}, "run_times": {"this_property": ["r²SCAN single point with independent-particle optics (9 atoms, 256 k-points, 128-point k-mesh for the optics, 139 bands, k·p interpolation between the k-points): 1.7 min on 4 vCPUs (Intel Xeon)."]}}